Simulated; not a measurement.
{"formula": "Ba6MgAu3", "space_group": "P2_1/m", "property": "electric field gradients and quadrupole couplings", "method": {"name": "r²SCAN", "program": "dft", "known_error": "In our tests on 74 crystals, 83 quadrupole couplings of various elements lay typically 10% from the measured ones, and within 25% four times in five, though small ones can be far off."}, "notes": ["The gradients are for atoms at rest. Vzz is the tensor's principal value of largest size. A coupling is the size of eQVzz/h, for the isotope's tabulated quadrupole moment Q (Stone, IAEA, INDC(NDS)-0833, 2021). A site's number counts its element's sites in the structure's order. The gradients are calculated with harder PAW data than usual, which can change the gradients at elements other than Au by about a tenth.", "Spin–orbit coupling is left out, which can move the gradients at and beside Au. In our tests it moved some heavy elements' by next to nothing, and Bi's in Bi₂Se₃ by over half."], "caution": "Some of these results are doubtful; see the notes after them.", "values": {"sites": {"Ba1": {"Vzz_1e21_V_per_m2": 2.31, "asymmetry": 0.31, "isotope": "137Ba", "quadrupole_coupling_size_MHz": 13.2, "highest_NQR_line_MHz": 6.7}, "Ba2": {"Vzz_1e21_V_per_m2": 7.05, "asymmetry": 0.44, "isotope": "137Ba", "quadrupole_coupling_size_MHz": 40.2, "highest_NQR_line_MHz": 20.7}, "Ba3": {"Vzz_1e21_V_per_m2": 8.45, "asymmetry": 0.04, "isotope": "137Ba", "quadrupole_coupling_size_MHz": 48.2, "highest_NQR_line_MHz": 24.1}, "Ba4": {"Vzz_1e21_V_per_m2": 4.24, "asymmetry": 0.64, "isotope": "137Ba", "quadrupole_coupling_size_MHz": 24.2, "highest_NQR_line_MHz": 12.9}, "Ba5": {"Vzz_1e21_V_per_m2": -3.66, "asymmetry": 0.97, "isotope": "137Ba", "quadrupole_coupling_size_MHz": 20.9, "highest_NQR_line_MHz": 12.0}, "Ba6": {"Vzz_1e21_V_per_m2": -3.52, "asymmetry": 0.31, "isotope": "137Ba", "quadrupole_coupling_size_MHz": 20.1, "highest_NQR_line_MHz": 10.2}, "Mg": {"Vzz_1e21_V_per_m2": -0.47, "asymmetry": 0.45, "isotope": "25Mg", "quadrupole_coupling_size_MHz": 2.26, "highest_NQR_line_MHz": 0.653}}}, "structure": {"cell": {"a": 11.997, "b": 4.682, "c": 16.888, "beta": 110.3}, "sites": [["Ba", "2e", 0.026, 0.25, 0.1117], ["Ba", "2e", 0.22, 0.25, 0.7999], ["Ba", "2e", 0.3367, 0.25, 0.5913], ["Ba", "2e", 0.3388, 0.25, 0.335], ["Ba", "2e", 0.6399, 0.25, 0.9355], ["Ba", "2e", 0.9349, 0.25, 0.5826], ["Mg", "2e", 0.5701, 0.25, 0.2302], ["Au", "2e", 0.1647, 0.25, 0.9771], ["Au", "2e", 0.5845, 0.25, 0.521], ["Au", "2e", 0.8328, 0.25, 0.358]], "relaxed_in": "r²SCAN", "starting_structure": "a calculated one from the Alexandria database"}, "ground_state": {"method": "r²SCAN", "program": "dft", "energy_above_hull_meV_per_atom": 74, "magnetic_order": "none"}, "notes_on_the_results": {"notes": ["By Löwdin's projections, Au1's d orbitals hold 9.69 electrons, and dxy + dx²−y² − (dxz + dyz)/2 − dz² is 0.00, with z along the axis of Vzz; Au2's d orbitals hold 9.71 electrons, and dxy + dx²−y² − (dxz + dyz)/2 − dz² is +0.01, with z along the axis of Vzz; Au3's d orbitals hold 9.72 electrons, and dxy + dx²−y² − (dxz + dyz)/2 − dz² is 0.00, with z along the axis of Vzz. These counts move charge from anions to cations, so they compare only between sites with like neighbours, and to about 0.03 electron. A positive imbalance makes Vzz more positive, but uneven p orbitals, which aren't counted, often outweigh it.", "At Ba1, Ba2, Ba3, Ba4, Ba5, Ba6 and Mg, a coarser mesh of k-points may change the gradient by up to a quarter, or by 0.04 × 10²¹ V/m² where it is small.", "Where the asymmetry is near 1, Vzz's sign and axis say little."]}, "run_times": {"this_property": ["r²SCAN single point with electric field gradients, 2 runs (20 atoms, 800 eV cutoff): 3.1 min (108 k-points) and 6.2 min (216 k-points) on 16 vCPUs (Intel Xeon).", "r²SCAN single point (20 atoms, 108 k-points): 1.9 min on 16 vCPUs (Intel Xeon).", "Together these used 3.0 vCPU-hours."]}}